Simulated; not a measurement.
{"formula": "C7H8O2", "space_group": "P2_1/c", "property": "Bader charges", "method": {"name": "r²SCAN+rVV10, with Bader's analysis of the density", "program": "our DFT code", "known_error": "In our tests on over 100 crystals, our DFT code's and VASP's mean charges of an element differed by 0.01 e in the median, and by about 0.3 e at most, in perchlorates, where our DFT code's match a calculation with all the electrons."}, "notes": ["Sites are numbered by element in the order of the structure's list, and are given only where an element's atoms differ by 0.05 e or more.", "A Bader charge is not an oxidation state: in a salt it's usually smaller, and in an alloy it also counts how the atoms share the space.", "Our own script averages the atoms' charges, and gives any maximum of the density on a bond between two like atoms of a non-metal or metalloid to those atoms.", "The remaining notes are on the crystal's structure and ground state.", "In a crystal of molecules, the gap in r²SCAN+rVV10 was typically 35 to 45% narrower than by G₀W₀ in our tests."], "values": {"mean_charges_e": {"C": 0.25, "H": 0.08, "O": -1.18}, "charges_of_unlike_sites_e": {"C1": 0.39, "C2": -0.03, "C3": 1.62, "C4": -0.04, "C5": -0.1, "C6": -0.05, "C7": -0.06, "O1": -1.13, "O2": -1.24}, "mean_basin_volumes_Å3": {"C": 8.8, "H": 6.0, "O": 15.6}}, "structure": {"cell": {"a": 9.802, "b": 8.08, "c": 7.479, "beta": 108.11}, "sites": [["C", "4e", 0.0655, 0.0359, 0.2642], ["C", "4e", 0.1591, 0.5976, 0.7281], ["C", "4e", 0.2323, 0.2513, 0.2397], ["C", "4e", 0.2722, 0.6812, 0.892], ["C", "4e", 0.3111, 0.5451, 0.7871], ["C", "4e", 0.3494, 0.1308, 0.3221], ["C", "4e", 0.4062, 0.0245, 0.1885], ["H", "4e", 0.0483, 0.5171, 0.3067], ["H", "4e", 0.083, 0.0539, 0.4142], ["H", "4e", 0.1168, 0.6702, 0.6009], ["H", "4e", 0.2701, 0.6552, 0.0332], ["H", "4e", 0.3008, 0.6935, 0.3658], ["H", "4e", 0.3626, 0.0462, 0.0384], ["H", "4e", 0.4299, 0.1726, 0.4496], ["H", "4e", 0.5201, -0.0033, 0.2401], ["O", "4e", 0.0966, 0.1965, 0.1895], ["O", "4e", 0.253, 0.103, 0.7138]], "relaxed_in": "r²SCAN+rVV10", "starting_structure": "a measured one from the Crystallography Open Database"}, "ground_state": {"method": "r²SCAN+rVV10", "program": "our DFT code", "energy_above_hull_meV_per_atom": 294, "magnetic_order": "none"}, "notes_on_the_results": {"notes": ["The remaining notes are on the crystal's structure and ground state.", "Its volume ends 7% smaller than in the measured structure from which it began. The calculation leaves out thermal and zero-point expansion."]}, "run_times": {"this_property": ["Our DFT code, r²SCAN+rVV10 single point with Bader charges (68 atoms, 72 k-points): 43 s on 16 vCPUs (Intel Xeon)."]}}